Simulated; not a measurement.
{"formula": "V5Ru4Rh", "space_group": "P4/mmm", "property": "plasma frequency and Fermi velocity", "method": {"name": "r²SCAN", "program": "The DFT code and BoltzTraP2 26.3.1", "known_error": "In our tests on 28 metals, its plasma frequencies missed the measured ones by 13% in the median and were mostly too high, most of all in the magnets Fe and FeSn, at 1.7 and 2.6 times the measured."}, "notes": ["BoltzTraP2 interpolated the bands from 6446 irreducible k-points. The sums over the Fermi surface are at 300 K, without spin–orbit coupling. The plasma frequency is Drude's, unscreened. All electrons are taken to have one mean free path λ, which isn't calculated. Correlations that make electrons heavier are left out.", "These are the figures of the magnetic order that is given, and can change much with that order.", "The remaining notes are on the crystal's structure and ground state.", "r²SCAN can give a metal moments that are too large, or that the real one lacks, and can choose the wrong order."], "structure": {"cell": {"a": 3.006, "c": 14.991}, "sites": [["V", "1a", 0, 0, 0], ["V", "2g", 0, 0, 0.1986], ["V", "2g", 0, 0, 0.3971], ["Ru", "2h", 0.5, 0.5, 0.1001], ["Ru", "2h", 0.5, 0.5, 0.2987], ["Rh", "1d", 0.5, 0.5, 0.5]], "relaxed_in": "r²SCAN", "starting_structure": "a calculated one from the Alexandria database"}, "values": {"plasma_frequency_eV": 4.78, "rms_fermi_velocity_1e5_m_per_s": 3.53, "resistivity_times_mean_free_path_1e-16_ohm_m2": 8.7, "lowest_plasma_frequency_eV": 4.15, "highest_plasma_frequency_eV": 5.07, "resistivity_times_mean_free_path_along_best_axis_1e-16_ohm_m2": 7.64, "resistivity_times_mean_free_path_along_worst_axis_1e-16_ohm_m2": 12.0, "spin_polarisation_of_current_percent": 26}, "ground_state": {"method": "r²SCAN", "program": "dft", "energy_above_hull_meV_per_atom": 45, "magnetic_order": "ferromagnetic"}, "notes_on_the_results": {"notes": ["The plasma frequency is 5.07 eV in the ab plane and 4.15 along c, with a root mean square of 4.78.", "The resistivity times λ is 7.64 × 10⁻¹⁶ Ω m² in the ab plane and 12.0 along c, with a harmonic mean of 8.70.", "The mean plasma frequency is 3.79 eV for the majority spin and 2.92 eV for the minority spin, which add in squares. In these sums the two spins have 0.81 and 0.14 states per eV and atom, with root-mean-square velocities of 3.03 and 5.61 × 10⁵ m/s. With one relaxation time, the current's spin polarisation is 26%, in favour of the majority spin."]}, "run_times": {"this_property": ["r²SCAN single point with band energies, 31 runs (10 atoms, 676 k-points, spin-polarised): from 15 s (bands at 70 k-points) to 47 s (bands at 460 k-points) on 16 vCPUs, summing to 14 min.", "BoltzTraP2, band interpolation and Boltzmann transport, 5 runs (10 atoms): from 6 s (28 bands, 70 irreducible k-points) to 55 s (28 bands, 2,480 irreducible k-points) on 4 vCPUs (Intel Xeon), summing to 95 s.", "BoltzTraP2, band interpolation and Boltzmann transport (10 atoms, 28 bands, 6,446 irreducible k-points): 3.4 min on 32 vCPUs (Intel Xeon).", "Together these used 5.7 vCPU-hours."]}}